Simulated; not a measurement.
{"formula": "PbSn3Se4", "space_group": "Cmmm", "property": "plasma frequency and Fermi velocity", "method": {"name": "r²SCAN+rVV10", "program": "The DFT code and BoltzTraP2 26.3.1", "known_error": "In our tests on 28 metals, its plasma frequencies missed the measured ones by 13% in the median and were mostly too high, most of all in the magnets Fe and FeSn, at 1.7 and 2.6 times the measured."}, "notes": ["The remaining notes are on the crystal's structure and ground state.", "The ground state's two gaps alone don't show whether spin–orbit coupling has inverted the bands."], "caution": "Some of these results are doubtful; see the notes after them.", "structure": {"cell": {"a": 8.525, "b": 12.052, "c": 4.259}, "sites": [["Pb", "2a", 0, 0, 0], ["Sn", "2b", 0.5, 0, 0], ["Sn", "4f", 0.25, 0.25, 0.5], ["Se", "4h", 0.2554, 0, 0.5], ["Se", "4i", 0, 0.2527, 0]], "relaxed_in": "r²SCAN+rVV10", "starting_structure": "a calculated one from the Alexandria database"}, "values": {"plasma_frequency_eV": null, "rms_fermi_velocity_1e5_m_per_s": null, "resistivity_times_mean_free_path_1e-16_ohm_m2": null}, "ground_state": {"method": "r²SCAN+rVV10", "program": "dft", "energy_above_hull_meV_per_atom": 35, "magnetic_order": "none"}, "notes_on_the_results": {"notes": ["BoltzTraP2 interpolated the bands from 8192 irreducible k-points. The sums over the Fermi surface are at 300 K, without spin–orbit coupling. The plasma frequency is Drude's, unscreened. All electrons are taken to have one mean free path λ, which isn't calculated. Correlations that make electrons heavier are left out. The figures below failed a check, so they are only a guide, and aren't given as values.", "The plasma frequency is 0.43 eV along c, 0.42 along a and 0.40 along b, with a root mean square of 0.42. The root-mean-square velocity is 3.96 × 10⁵ m/s. On their own k-mesh, these sums have 0.012 states per eV and atom at the Fermi level.", "The resistivity times λ is 1200 × 10⁻¹⁶ Ω m² along a, 1200 along c and 1300 along b, with a harmonic mean of 1200. A product of over 999 isn't given as a value, since it is only rough, and the k-mesh's noise can make it far too low.", "With under 0.02 states per eV and atom at the Fermi level the sums are unsure, since the k-meshes may miss or misjudge such small pockets of carriers.", "These figures aren't settled: between the two densest k-meshes that were used, the lowest, the middle and the highest plasma frequency differ by 0.06, 0.06 and 0.06 eV, and their root mean square by 15%.", "The remaining notes are on the crystal's structure and ground state.", "The ground state's bands, in r²SCAN+rVV10, touch or overlap only slightly, and that functional can close a real gap."]}, "run_times": {"this_property": ["r²SCAN+rVV10 single point with band energies, 15 runs (8 atoms, 224 k-points): from 8 s (bands at 168 k-points) to 99 s (bands at 2,048 k-points) on 16 vCPUs, summing to 9.7 min.", "BoltzTraP2, band interpolation and Boltzmann transport, 5 runs (8 atoms, 4 bands): from 3 s (64 irreducible k-points) to 63 s (2,912 irreducible k-points) on 4 vCPUs (AMD EPYC), summing to 85 s.", "BoltzTraP2, band interpolation and Boltzmann transport (8 atoms, 4 bands, 8,192 irreducible k-points): 3.4 min on 32 vCPUs (Intel Xeon).", "Together these used 4.5 vCPU-hours."]}}